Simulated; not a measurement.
{"formula": "SnSe", "space_group": "Pnma", "property": "pair of antisites", "of": {"defect": "Se and Sn on each other's sites", "charge": 0}, "method": {"name": "r²SCAN+rVV10 supercell, relaxed in a fixed cell", "program": "dft", "known_error": "It wasn't checked against measurement; in seven tests a larger cell changed it by up to 0.34 eV, and may change it by more where the two atoms aren't neighbours or leave their sites."}, "notes": ["Two nearby atoms of unlike elements, from among Se and Sn, were exchanged in a supercell of 64 atoms that repeats every 12.3 Å, and all atoms were relaxed in the fixed cell.", "Only the neutral defect was calculated, though in a crystal with a gap a charged one may cost less.", "The values leave out spin–orbit coupling."], "caution": "The crystal's structure or ground state is in some doubt; see the notes after the results.", "values": {"energy_to_exchange_two_nearby_atoms_eV": 2.97}, "structure": {"cell": {"a": 11.528, "b": 4.121, "c": 4.576}, "sites": [["Sn", "4c", 0.1179, 0.25, 0.1161], ["Se", "4c", 0.3536, 0.25, 0.0145]], "relaxed_in": "r²SCAN+rVV10", "starting_structure": "a calculated one from the Materials Project"}, "ground_state": {"method": "r²SCAN+rVV10", "program": "dft", "energy_above_hull_meV_per_atom": 0, "magnetic_order": "none"}, "notes_on_the_results": {"notes": ["The cheapest pair is Se–Sn (2.77 Å), whose exchange takes 2.97 eV.", "The mean distance to the atoms that were nearest to each site goes from 2.77 to 2.82 Å with Sn on Se's site and from 2.77 to 2.78 Å with Se on Sn's site. The only distance that shortens by 0.4 Å or more, to under 3.6 Å, is Se–Sn, from 3.45 to 2.93 Å.", "The crystal's gap in r²SCAN+rVV10 is 0.87 eV, and the swap leaves 2.0 empty states in it, about 0.6 eV above the valence band. Its filled levels lie up to about 0.2 eV above the valence band.", "A learned potential (PET-OMat) gave DFT its first guesses. It also pushed the atoms around this pair to look for other minima, and the lowest that it reached in that way led DFT to a higher form. Also relaxed: Se–Sn (2.77 Å) from a pushed guess, 0.04 eV higher; Se–Sn (2.76 Å) from a pushed guess, 0.08 eV higher; Se–Sn (2.76 Å) from its first guess, 0.10 eV higher. The relaxation kept any symmetry that the pair has, which may be all that stops its atoms from going back.", "The remaining notes are on the crystal's structure and ground state.", "At its size, the gap in r²SCAN+rVV10 is typically 20 to 40% too narrow, by our tests, and can be under half the real one."]}, "run_times": {"this_property": ["The learned potential PET-OMat, relaxations of a supercell with an antisite pair (64 atoms, 2 defect positions): 36 s on 16 vCPUs (Intel Xeon).", "r²SCAN+rVV10 relaxation in a fixed cell, 5 runs (64 atoms, 4 k-points): from 4.1 min (4 steps) to 8.3 min (9 steps) on 16 vCPUs (AMD EPYC), summing to 33 min.", "r²SCAN+rVV10 single point, 13 runs (64 atoms): from 2.0 min (16 k-points) to 7.0 min (4 k-points, spin-polarised) on 16 vCPUs, summing to 53 min.", "r²SCAN+rVV10 single point, 2 runs (8 atoms): 13 s (32 k-points) and 22 s (128 k-points) on 4 vCPUs (Intel Xeon).", "Together these used 23 vCPU-hours.", "Its runs, timed or not, include those on the perfect crystal."]}}